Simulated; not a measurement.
{"formula": "Cu2HfTeSe2", "space_group": "C2/m", "property": "refractive index and optical absorption", "method": {"name": "r²SCAN by independent particles, moved to HSE06's gap, without excitons, local fields, phonons or spin–orbit coupling", "program": "dft", "known_error": "In our tests on 54 crystals with direct gaps over 1.2 eV, it missed the refractive index measured below the gap by 3% on average, while Abbe numbers were about a quarter too high, and absorption near the edge was often only half the measured."}, "notes": ["If p, d or f levels of Te form a band edge, spin–orbit coupling mixes them, which can shrink the spread between polarisations.", "The onsets share the error of HSE06's gap. In our tests on nine compounds of Cu with an early transition metal, HSE06 was usually too wide, by 0.3 eV on average, and in two such oxides of Ag it was within 0.25.", "Coordinates of k are in the reciprocal axes of the conventional cell.", "The remaining notes are on the crystal's structure and ground state.", "r²SCAN puts Cu's and Ag's filled d levels too high, so such a compound's gap is typically 0.6 to 1.1 eV too narrow, and can close."], "caution": "Some of these results are doubtful; see the notes after them.", "values": {"refractive_index_at_long_wavelengths": 3.19, "electronic_permittivity": 10.2, "refractive_index_at_589_nm": 3.58, "refractive_index_at_589_nm_by_polarisation": {"perpendicular to the bc plane": 3.44, "along b": 3.56, "along c": 3.74}, "birefringence_at_long_wavelengths": 0.412, "birefringence_at_589_nm": 0.295, "abbe_number": null, "onset_of_direct_absorption_at_1_per_μm_eV": 1.11, "onset_above_band_gap_eV": 0.27, "onset_of_direct_absorption_at_10_per_μm_eV": 1.94, "direct_absorption_at_589_nm_per_μm": 13, "efficiency_of_an_ideal_solar_cell_0.5_μm_thick_by_direct_absorption_percent": 22.2}, "structure": {"cell": {"a": 19.771, "b": 3.958, "c": 7.204, "beta": 100.06}, "sites": [["Cu", "4i", 0.0467, 0, 0.1555], ["Cu", "4i", 0.2882, 0, 0.5765], ["Hf", "4i", 0.3593, 0, 0.9551], ["Te", "4i", 0.2505, 0, 0.2166], ["Se", "4i", 0.0793, 0, 0.8407], ["Se", "4i", 0.4135, 0, 0.6605]], "relaxed_in": "r²SCAN", "starting_structure": "a calculated one from the Open Quantum Materials Database"}, "ground_state": {"method": "r²SCAN", "program": "dft", "energy_above_hull_meV_per_atom": 49, "magnetic_order": "none"}, "notes_on_the_results": {"notes": ["Every transition is moved up by 0.45 eV, which makes the least direct gap 1.11 eV, as in HSE06. The band gap in HSE06 is 0.84 eV, and without phonons nothing is absorbed between the two.", "The transition across r²SCAN's least direct gap, at a point near k = (0.51, 0, 0.05), is allowed: its Kane energy 2|p|²/m is 1.66 eV, as a mean over polarisations.", "Some polarisation reaches 1 per μm at 1.11 eV, and at 1.68 eV all of them do, a spread of 0.57 eV. The first polarisation lies along b and the last at 10° from c, 90° apart.", "Up to 8 eV, the mean ε₂, smoothed by 0.1 eV, has peaks of 3.0 at 1.3 eV, 11 at 3.2 eV, 8.5 at 4.6 eV and 7.9 at 5.6 eV.", "Light of 589 nm lies above the direct gap, so the index there is the real part of a complex one, which we haven't tested and which can change fast with the wavelength. The mean index rises by 0.1455 from 656 to 486 nm, for an Abbe number of 17.8, which doesn't count, since the crystal absorbs at or near those wavelengths.", "Sunlight (AM1.5G) offers 52.5 mA/cm² above the band gap of 0.84 eV, of which a film 500 nm thick on a mirror, with no reflection at its front, absorbs 43.8 by direct transitions. With only the radiative loss of a perfect absorber with that gap, a film's efficiency would be 22.2%.", "Spin–orbit coupling, which is left out, narrows the least direct gap by 0.08 eV, and may move the onsets by as much."]}, "run_times": {"this_property": ["HSE06 single point with band energies (12 atoms, 64 k-points, bands at 4 k-points): 45 s on 16 vCPUs (AMD EPYC).", "HSE06 single point (12 atoms, 64 k-points): 34 s on 16 vCPUs (AMD EPYC).", "r²SCAN single point with independent-particle optics (12 atoms, 135 k-points, 174 bands, k·p interpolation between the k-points): 2.4 min on 4 vCPUs (AMD EPYC).", "r²SCAN single point with independent-particle optics (12 atoms, 135 k-points, 1 k-point for the optics, 28 empty bands): 62 s on 4 vCPUs (AMD EPYC).", "Together these used 35 vCPU-minutes."]}}